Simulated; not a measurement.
{"film": "amorphous In–Ga oxide (In:Ga = 1:2)", "defect": "an oxygen vacancy", "method": "Plane-wave PAW DFT in VASP 6.6.1, with the potentials In_d, Ga_d_GW, Zn, O and H, at 450 eV, in a periodic amorphous cell of about 72 metal atoms, made self-consistent at the one k-point (¼, ¼, ¼). Each run begins with a rough one in PBEsol, which in a charged cell gives a BRMIX warning, as it starts from neutral atoms. Every run is a single point at a structure that r²SCAN relaxed in our DFT code, in a cell that a learned potential had quenched. A defect's structure is a minimum from a search about one site. It needn't be the lowest there, nor its charge the stable one. The cell has one defect for about 100 O, and a uniform background cancels any charge. Its O are matched to the perfect film's by the least movement, which also names any vacant site, and a distance from the defect is from the nearest of that site and its H. r²SCAN and LAK are meta-GGAs, and HSE06 is a screened hybrid. A quadrupole coupling, as NMR sees it, is C_Q = eQV_zz/h, where V_zz is the largest principal value in size of the electric field gradient at the nucleus, with the atoms at rest and no spin. η is that tensor's asymmetry, from 0 to 1, and near 1 the sign of C_Q means little. Q is 2.85783 for ²H, −25.58 for ¹⁷O, 772 for ¹¹⁵In, 107 for ⁷¹Ga and 122 for ⁶⁷Zn, in mb (Pyykkö, Mol. Phys. 116, 1328, 2018), the last good to 8%. The cores are frozen, so their polarisation is left out. The atoms described are any H, any hydroxyl's O, the nearest metal to any H on metal and, where electrons are trapped, the nearby metal or pair of metals whose spheres gain most s electrons in r²SCAN. Beside an H, those must also match the metals that hold the electrons in our DFT code. If that leaves no O or no metal, the most changed one is added, which is that within 4 Å whose 1s level the defect moves most, up or down. In, Ga and Zn count as bonded to O within 2.65, 2.35 and 2.5 Å, and to H within 2.45, 2.2 and 2.25, and H to O within 1.3.", "film's_making": "The film is modelled by 8 cubic, periodic and stoichiometric cells of 180 atoms, with no surface and no hydrogen of their own. A learned potential cooled each from a melt, at 10 K/ps from 1,900 to 700 K, at no pressure. r²SCAN relaxed the cells to zero pressure, though a cube keeps a shear stress of about 1 GPa, and aged them: it put a vacancy (neutral, and +2) or a proton at each O, or a hydride beside each metal atom, relaxed, undid that and relaxed again, and kept any form that was over 0.04 eV lower with no O–O or metal–metal bond. A wider search can still find lower ones. A sputtered or ALD film isn't made so, and its structure may differ.", "known_errors": "Against PySCF's r²SCAN with all electrons in 11 small molecules, the gradients at In, Ga and Zn were on average 10 to 12% too small with the usual potentials, and 2 to 4% with semicore ones, which free the next s and p shells. With either they were about 4% too small at O, and 3% too large at H. In four cells of amorphous InGaZnO₄, semicore potentials raised In's by 10%, Ga's by 9% and Zn's by 4%. No value here is corrected for that. In five defects' cells with the usual potentials, a cutoff of 600 eV or four k-points moved an element's in r²SCAN by under 1% on average. No larger cell was tried, and no second code has repeated a film.", "lab_check": "Against seven measured couplings of Zn, Ga and O in crystalline oxides and hydroxides, r²SCAN's median miss was 20%, which misses our bar of 15%, LAK's 20% and HSE06's 18%. r²SCAN's were 20 to 26% too small at three Ga, 43% at the one Zn, and up to 17% too large at three O. With semicore potentials, which we tried afterwards, its median miss was 18%. We found none at In or H, or in a film.", "series": "Quadrupole couplings: oxygen vacancies in amorphous In–Ga oxide (In:Ga = 1:2)", "cell": {"name": "cell 1, site 152, from a later search", "atoms_with_no_defect": "In24 Ga48 O108", "side_Å": 13.02, "film's_density_g/cm³": 5.82}, "charge": "0", "metals_about_the_vacant_site_in_the_perfect_film": "InGa2", "atoms_within_4_Å_of_the_defect_or_described_below,_by_their_numbers_in_this_cell,_xyz_in_Å": "the vacant site: 0.00 0.00 0.00; O 137: -1.09 0.84 0.72; Ga 52: 0.50 0.20 1.52; Ga 27: -1.50 0.28 -1.04; In 2: 2.07 0.62 -0.37; O 107: -0.54 -1.05 -1.92; O 94: 1.01 2.57 -0.53; O 132: 0.19 -1.15 2.78; O 124: 0.49 1.84 2.39; O 136: 2.04 0.12 -2.32; O 159: -2.38 -1.54 1.40; O 77: -0.42 -3.15 0.13; Ga 35: -0.94 2.80 1.26; O 110: -1.57 1.57 -2.41; O 90: -3.32 0.62 -0.48; Ga 38: 0.51 -3.13 -1.54; Ga 42: -2.28 -2.92 0.16; Ga 61: -3.42 0.04 1.54; O 149: 2.27 -2.66 -1.38; Ga 45: -1.61 -1.47 3.11; In 13: 0.79 -0.53 -3.74; O 176: -1.84 3.39 -0.31; O 91: -3.04 -2.06 -1.26; In 7: -0.48 3.43 -1.90", "nuclei": [{"nucleus": "¹⁷O of atom 91", "is": "the most changed O within 4 Å", "neighbours_(and_how_many_O_each_metal_has)": "Ga at 1.82 Å (4 O), In at 2.11 Å (6 O), In at 2.14 Å (6 O)", "from_the_defect_Å": 3.88, "in_the_perfect_film": "Ga at 1.86 Å (4 O), Ga at 2.12 Å (5 O), In at 2.18 Å (6 O), In at 2.20 Å (6 O)", "moved_from_there_Å": 0.47, "in_the_perfect_film_in_r²SCAN": {"C_Q_MHz": -2.68, "η": 0.54}, "C_Q_MHz": {"r²SCAN": 5.05, "LAK": 4.78, "HSE06": 5.26}, "η": {"r²SCAN": 0.76, "LAK": 0.79, "HSE06": 0.74}}, {"nucleus": "¹¹⁵In of atom 2", "is": "a metal with a share of the trapped electrons", "neighbours": "O at 2.01, 2.10 and 2.22 Å; nearest metal Ga at 2.49 Å", "from_the_defect_Å": 2.19, "in_the_perfect_film": "O at 2.05, 2.05, 2.15, 2.15 and 2.28 Å; nearest metal Ga at 3.02 Å", "moved_from_there_Å": 0.24, "s_electrons_gained_in_r²SCAN": 0.17, "in_the_perfect_film_in_r²SCAN": {"C_Q_MHz": -208, "η": 0.74}, "C_Q_MHz": {"r²SCAN": -492, "LAK": -493, "HSE06": -523}, "η": {"r²SCAN": 0.3, "LAK": 0.3, "HSE06": 0.3}}, {"nucleus": "⁷¹Ga of atom 52", "is": "a metal with a share of the trapped electrons", "neighbours": "O at 1.87, 1.87 and 1.89 Å; nearest metal In at 2.49 Å", "from_the_defect_Å": 1.61, "in_the_perfect_film": "O at 1.81, 1.84, 1.85 and 1.86 Å; nearest metal Ga at 2.93 Å", "moved_from_there_Å": 0.68, "s_electrons_gained_in_r²SCAN": 0.1, "in_the_perfect_film_in_r²SCAN": {"C_Q_MHz": 11.4, "η": 0.29}, "C_Q_MHz": {"r²SCAN": 16.4, "LAK": -17.3, "HSE06": 17.1}, "η": {"r²SCAN": 0.96, "LAK": 0.98, "HSE06": 0.96}}], "other_atoms_within_4_Å": {"columns": "the atom (and its neighbours), its distance from the defect in Å, C_Q in MHz in the perfect film in r²SCAN, the same here in r²SCAN, LAK and HSE06, and η here in r²SCAN", "rows": ["O 137 (Ga3) 1.55 6.11 3.67 3.53 3.76 0.73", "Ga 27 (4 O, was 5 O) 1.85 -11.8 25.5 25.7 26.4 0.62", "O 107 (In2Ga, was In2Ga2) 2.25 -3.30 -5.02 -4.87 -5.10 0.28", "O 94 (In2Ga) 2.81 5.00 3.80 3.54 4.00 0.26", "O 132 (InGa2) 3.01 4.49 4.07 3.76 4.28 0.33", "O 124 (Ga3, was InGa2) 3.06 6.06 5.45 5.05 5.68 0.66", "O 136 (In2Ga) 3.09 5.22 5.33 4.96 5.58 0.55", "O 159 (Ga3) 3.16 4.34 4.51 4.23 4.71 0.47", "O 77 (InGa2) 3.18 6.53 6.33 5.93 6.53 0.23", "Ga 35 (5 O, was 4 O) 3.21 15.9 16.5 16.7 16.9 0.48", "O 110 (In2Ga) 3.27 4.94 4.12 3.85 4.31 0.79", "O 90 (In2Ga2) 3.41 -2.39 1.08 1.15 1.02 0.59", "Ga 38 (4 O, was 5 O) 3.53 -21.7 -27.0 -27.3 -28.3 0.46", "Ga 42 (4 O) 3.70 -13.6 -15.7 -15.8 -16.4 0.75", "Ga 61 (5 O, was 6 O) 3.74 -14.0 -22.1 -22.3 -23.0 0.82", "O 149 (InGa2) 3.76 -4.42 -4.86 -4.69 -4.98 0.42", "Ga 45 (4 O) 3.80 21.2 18.5 18.6 19.2 0.73", "In 13 (5 O) 3.86 172 -250 -249 -262 0.64", "O 176 (In2Ga) 3.87 5.88 5.88 5.53 6.07 0.51", "In 7 (6 O) 3.96 239 -327 -325 -343 0.54"]}, "run_times": ["r²SCAN ground state, with core levels and field gradients, in VASP, 2 runs (179 to 180 atoms): 533 to 1,199 s each on 16 vCPUs (AMD EPYC).", "LAK ground state, with core levels and field gradients, in VASP (179 atoms): 859 s on 16 vCPUs (Intel Xeon).", "HSE06 ground state, with core levels and field gradients, in VASP (179 atoms): 4,584 s on 16 vCPUs (AMD EPYC)."]}